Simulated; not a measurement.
{"formula": "TlCl", "space_group": "Fm-3m", "property": "relaxed structure and formation energy", "method": {"name": "r²SCAN+rVV10", "program": "our DFT code"}, "notes": ["A learned potential took the relaxation's first steps, and DFT finished it. No distortion of lower symmetry was looked for, except any that an order of spins or orbitals brings, so the crystal may be unstable against one.", "The values with spin–orbit coupling rest on a further run, with no atom moved. All the others leave it out. In our tests on six compounds, our DFT code and VASP differed by 0.01 eV per atom on average in the coupling's effect on the formation energy.", "The hull is built from a list of measured and predicted phases of these elements, in the same method. Most of those were relaxed by a learned potential and then loosely by DFT, which in a few left the potential's cell as it was.", "Without spin–orbit coupling, which lowers free atoms of Tl, Pb, Bi and Po, the cohesive energy is too high.", "The formation energy is relative to hcp Tl and Cl₂ molecules.", "A real form can lie above another if it is made at high pressure or temperature. DFT can also misrank two forms, as r²SCAN puts rutile above anatase, and hcp Co above bcc.", "Without spin–orbit coupling, the gap in r²SCAN+rVV10 of a halide of Tl or Pb is typically about 10% too narrow.", "With spin–orbit coupling a gap in r²SCAN+rVV10 is usually too narrow, so it needn't be nearer the real one than the gap without."], "values": {"formation_energy_eV_per_atom": -1.176, "energy_above_hull_meV_per_atom": 39, "cohesive_energy_eV_per_atom": 3.01, "band_gap_eV": 2.51, "gap_is_direct": true, "least_direct_gap_eV": 2.51, "density_g_per_cm3": 6.18, "volume_Å3_per_atom": 32.2, "magnetic_order": "none", "formation_energy_with_spin_orbit_eV_per_atom": -1.087, "band_gap_with_spin_orbit_eV": 2.29, "least_direct_gap_with_spin_orbit_eV": 2.29, "dimensions_of_bonding": 3, "is_polar": false, "nearest_neighbours_Å": {"Tl–Cl": 3.18}, "neighbours": {"Tl": "6 Cl at 3.18 Å [TlCl₆ octahedron]", "Cl": "6 Tl at 3.18 Å"}, "lowest_mixture_of_other_formulas": [{"formula": "Tl5Cl6", "space_group": "C2/m", "share_of_atoms": 0.917, "formation_energy_eV_per_atom": -1.09, "structure_is_from": "Alexandria"}, {"formula": "Tl", "share_of_atoms": 0.083}], "energy_above_that_mixture_meV_per_atom": -177}, "measured": ["Measured on TlCl (cubic, Pm-3m): band gap 3.2 eV.", "Measured on TlCl (Pm-3m): band gap 3.2 eV (single crystal, luminescence excitation spectra).", "Measured on TlCl (CsCl structure, Pm-3m): band gap 3.25 eV (4.2 K, indirect, X6+ to R6-).", "Measured on TlCl (Pm-3m): cohesive energy 508 kJ/mol (heats of formation).", "Measured on TlCl (Pm-3m): cohesive energy 121.7 kcal/mol.", "Measured: density 6.37 g/cm³ (NaCl structure).", "Measured on TlCl (Pm-3m): formation enthalpy -204.9 kJ/mol (298 K).", "Measured on TlCl (cubic, Pm-3m): formation enthalpy -204 kJ/mol (298 K).", "Measured on TlCl (Pm-3m): formation enthalpy -204.1 kJ/mol (298 K).", "Measured on TlCl (Pm-3m): smallest direct gap 3.42 eV.", "Measured on TlCl (Pm-3m): volume 29.68 Å³/atom (diffraction)."], "structure": {"cell": {"a": 6.363}, "sites": [["Tl", "4a", 0, 0, 0], ["Cl", "4b", 0.5, 0.5, 0.5]], "relaxed_in": "r²SCAN+rVV10", "before_relaxation": {"source": "a calculated one from the Materials Project", "space_group": "Fm-3m", "cell": {"a": 6.439}, "sites": [["Tl", "4a", 0, 0, 0], ["Cl", "4b", 0.5, 0.5, 0.5]]}}, "notes_on_the_results": {"notes": ["Through its 6 Cl, Tl shares edges with 12 Tl, and corners with 6 Tl (Tl–Cl–Tl 180°).", "The crystal lies 39 meV per atom above another structure of this formula, a measured one (COD 9008794) in space group Pm-3m. That structure has a formation energy of −1.214 eV per atom and 27.3 Å³ per atom, and is listed with 2 atoms in its primitive cell. On its own mesh of k-points, that structure's gap is 2.8 eV in r²SCAN+rVV10.", "The relaxed crystal is itself among the listed phases, one from the Materials Project, and the Materials Project or the COD lists a sample in its space group.", "No moments survive from a start with parallel spins.", "The band gap is direct, at L."], "on_the_method": {"known_error": "On compounds with a large volume per atom in our tests, it missed measured formation enthalpies by 0.06 eV per atom and volumes by 1.7% on average. Its competing phases and elements may have used any of our builds. Put on one zero, their energies agreed within 0.13 meV per atom in nine of ten, but about one magnetic run in fifty ended in another state."}}, "run_times": {"relaxation_and_ground_state": ["The learned potential PET-MAD, first guess at the structure, which DFT may not use (2 atoms): 6 s on 4 vCPUs (Intel Xeon).", "Our DFT code, r²SCAN+rVV10 single point, 2 runs (2 atoms, 5×5×5 k-mesh): 3 s and 5 s (spin-polarised) on 4 vCPUs (AMD EPYC).", "Our DFT code, r²SCAN+rVV10 relaxation, 2 runs (2 atoms): 7 s (5×5×5 k-mesh, 5 steps) and 7 s (9×9×9 k-mesh, 4 steps) on 4 vCPUs (AMD EPYC).", "Our DFT code, r²SCAN+rVV10 single point with band energies, 2 runs (2 atoms, 5×5×5 k-mesh): 4 s (bands at 12 k-points) and 5 s (bands at 48 k-points) on 4 vCPUs (AMD EPYC).", "Our DFT code, r²SCAN+rVV10+SOC single point with band energies, 2 runs (2 atoms, 5×5×5 k-mesh): 4 s (with a search for the band edges over many further k-points) and 5 s (bands at 6 k-points) on 4 vCPUs (AMD EPYC).", "Together these used 3.1 vCPU-minutes."]}}